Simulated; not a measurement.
{"material": "amorphous La₅₄Y₂₄Al₂₂ oxynitride with 39% N", "nominal_atomic_percent": {"Al": 9.76, "La": 23.94, "N": 21.71, "O": 33.95, "Y": 10.64}, "how_its_cells_were_made": "The learned potential PET-MAD-S 1.6 cooled 6 melts of about 97 atoms (starting temperature 3600 to 4300 K) at 80 to 96 K/ps, with its pressure corrected to DFT's, to 45% of their starting temperature, and then to 300 K in a few ps. VASP, in r²SCAN+rVV10 without spin, then relaxed each glass's atoms and volume at 0 K. Springs kept the hot anions from pairing. So fast a quench leaves more disorder than a real glass has, and the composition may really crystallise or unmix.", "cells": 6, "density": {"method": "The volume that VASP's r²SCAN+rVV10 gave after the learned potential's quench.", "known_error": "It was 4% from the measured density (root mean square) in 45 oxide glasses and dense films.", "g_per_cm3": 5.48}, "thermal_conductivity": {"method": "Calculated by the harmonic theory of Allen and Feldman, in r²SCAN+rVV10 without spin, by our plane-wave PAW DFT code. That relaxed each cell's atoms again at its volume, to 0.003 eV/Å, and found its force constants by perturbation theory, at 500 eV and Γ. They were interpolated to 4×4×4 wavevectors, with the long-ranged forces of the Born charges. A mode's diffusivity sums its couplings to the others by the heat flux, and we gave that sum's delta function a Gaussian's standard deviation of 0.94 to 0.97 meV, which is four spacings of the lower half of the modes. The modes have Bose–Einstein statistics, and the structure is frozen at every temperature. Anharmonicity, the long free paths of sound waves, any electrons' heat and a film's interfaces are left out.", "known_error": "It usually reads low, and it failed its check on films. For about 55 bulk oxide glasses at room temperature, it gave a median 0.8 of the measured value, and 0.65 to 1.1 for eight in ten. About a quarter of those were measured as diffusivities, which we multiplied by our own heat capacities. For 19 oxide and nitride films the median was 0.8 too, but that range was 0.5 to 1.6, and it predicted the changes between one laboratory's films no better than assuming none. In–Zn and In–Ga–Zn oxides read 0.45 to 0.75, and no oxide of Hf or Zr could be checked. Other temperatures are nearly unchecked, and the cold values can be much lower still, as Si₃N₄'s was at 100 K.", "numerical_tests": "In tests on three to fourteen oxide cells each, other k-points, a higher cutoff or HSE06 moved the value at 300 K by under 2%. Twice the atoms moved Al₂O₃'s by 2%, and SiO₂'s by −1 ± 8%. VASP's force constants, with our own sum, agreed within 3% in two cells.", "cautions": ["Some of these results are doubtful; see the notes after them."], "at_300_k_w_per_m_k": 0.722, "its_standard_error_over_the_cells": 0.01, "by_cell_at_300_k_w_per_m_k": {"1": 0.773, "2": 0.724, "3": 0.705, "4": 0.705, "5": 0.722, "6": 0.702}, "thermal_diffusivity_at_300_k_mm2_per_s": 0.354, "by_temperature_w_per_m_k": {"100 K": 0.396, "150 K": 0.53, "200 K": 0.62, "250 K": 0.681, "300 K": 0.722, "400 K": 0.77, "500 K": 0.796, "600 K": 0.811}, "notes_on_the_results": {"cautions": ["In cell 1, some interpolated modes away from Γ are imaginary, and are left out."]}}, "minimum_thermal_conductivity": {"method": "Cahill and Pohl's formula, for comparison, with the speeds of sound from Voigt's averages of VASP's r²SCAN+rVV10 elastic constants. For those a learned potential proposed how the ions follow a strain.", "known_error": "For about 75 oxides and nitrides, the value at 300 K was a median 1.0 times the measured one, and 0.7 to 1.6 for eight in ten. Such cells' Young's moduli average about a fifth under the measured ones, so the speeds are probably a tenth low.", "longitudinal_and_transverse_speeds_km_per_s": [4.94, 2.49], "at_300_k_w_per_m_k": 0.78, "at_high_temperature_w_per_m_k": 0.86}, "thermodynamics": {"method": "Our harmonic sums over the same r²SCAN+rVV10 modes of our DFT code, at constant volume.", "known_error": "They weren't checked against measurements. They leave out anharmonicity, expansion, the glass transition and the configurational entropy.", "heat_capacity_j_per_g_k": {"100 K": 0.177, "150 K": 0.252, "200 K": 0.307, "250 K": 0.345, "300 K": 0.372, "400 K": 0.405, "500 K": 0.424, "600 K": 0.435}, "vibrational_entropy_at_300_k_j_per_k_and_mole_of_atoms": 23.4, "zero_point_energy_mev_per_atom": 58.8}, "vibrations": {"method": "Our sums over the same harmonic r²SCAN+rVV10 modes and Allen–Feldman diffusivities of our DFT code, with the cells pooled. A participation ratio is 1 where all atoms share a mode's energy equally.", "known_error": "They weren't checked against measurements. In four cells of various glasses, VASP's wavenumbers agreed within about 5 cm⁻¹ (root mean square). So small a cell describes the lowest band poorly, and overstates a localised mode's participation ratio.", "columns": ["per cent of the modes", "their mean diffusivity in mm²/s", "per cent of the conductivity at 300 K", "their mean participation ratio at Γ", "per cent of the infrared intensity at Γ, by the Born charges of every cell"], "by_wavenumber_per_cm": {"0 to 50": [2.9, 0.741, 7.5, 0.17, 0.3], "50 to 100": [10.3, 0.5, 17.9, 0.24, 1.4], "100 to 150": [11.9, 0.401, 16.3, 0.29, 3.3], "150 to 200": [10.2, 0.319, 10.8, 0.36, 7.3], "200 to 250": [9.0, 0.269, 7.8, 0.36, 13.4], "250 to 300": [8.9, 0.293, 7.9, 0.36, 13.2], "300 to 350": [8.5, 0.324, 7.9, 0.34, 12.8], "350 to 400": [7.8, 0.338, 7.1, 0.34, 11.3], "400 to 450": [6.4, 0.354, 5.7, 0.33, 7.9], "450 to 500": [4.8, 0.38, 4.2, 0.32, 5.8], "500 to 550": [4.6, 0.329, 3.3, 0.29, 3.9], "550 to 600": [3.7, 0.222, 1.6, 0.19, 3.6], "600 to 650": [2.7, 0.167, 0.8, 0.13, 3.5], "650 to 700": [2.9, 0.124, 0.6, 0.11, 4.0], "700 to 750": [2.3, 0.105, 0.3, 0.08, 3.8], "750 to 800": [1.8, 0.093, 0.2, 0.06, 2.3], "800 to 850": [0.9, 0.06, 0.1, 0.04, 1.5], "850 to 900": [0.3, 0.026, 0.0, 0.03, 0.6], "950 to 1000": [0.1, 0.011, 0.0, 0.02, 0.1]}}, "dielectric_response": {"method": "Perturbation theory in r²SCAN+rVV10 by our DFT code, on a shifted 2×2×2 mesh, with the ions' part from the harmonic modes at Γ. One soft mode can dominate that part in a cell, so these are medians over every cell.", "known_error": "These weren't themselves checked against measurements. In 356 oxide cells both constants were a median 2% above those of a method in VASP, whose static constant erred by about 25% against measured oxides. That one was 1.6 to 1.8 times too high for five of nine films with much La or Zr, and only 0.4 to 0.6 of the four highest measured constants, those of Nb₂O₅, SrTa₂O₆, LaLuO₃ and a bismuth borate.", "electronic_dielectric_constant": 5.07, "static_dielectric_constant": 24.0, "mean_born_charges_e": {"Al": 2.48, "La": 3.94, "N": -3.11, "O": -2.6, "Y": 3.54}}, "run_times": ["r²SCAN+rVV10 relaxation, perturbation theory with a field and Allen–Feldman sums in our DFT code, 6 runs (97 to 99 atoms): 536 to 753 s each on 16 vCPUs (AMD EPYC)."]}